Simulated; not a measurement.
{"formula": "Sr3Ga2ZrO8", "space_group": "P-3m1", "property": "electric field gradients and quadrupole couplings", "method": {"name": "r²SCAN", "program": "dft", "known_error": "In our tests on 74 crystals, 83 quadrupole couplings of various elements lay typically 10% from the measured ones, and within 25% four times in five, though small ones can be far off."}, "notes": ["The gradients are for atoms at rest. Vzz is the tensor's principal value of largest size. A coupling is the size of eQVzz/h, for the isotope's tabulated quadrupole moment Q (Stone, IAEA, INDC(NDS)-0833, 2021). A site's number counts its element's sites in the structure's order.", "The remaining notes are on the crystal's structure and ground state.", "The gap in r²SCAN is typically 20 to 30% too narrow, by our tests."], "structure": {"cell": {"a": 5.705, "c": 7.162}, "sites": [["Sr", "1a", 0, 0, 0], ["Sr", "2d", "1/3", "2/3", 0.3552], ["Ga", "2d", "1/3", "2/3", 0.7971], ["Zr", "1b", 0, 0, 0.5], ["O", "2d", "1/3", "2/3", 0.042], ["O", "6i", 0.1672, 0.8328, 0.6744]], "relaxed_in": "r²SCAN", "starting_structure": "a calculated one from the Alexandria database"}, "values": {"sites": {"Sr1": {"Vzz_1e21_V_per_m2": -5.41, "asymmetry": 0.0, "isotope": "87Sr", "quadrupole_coupling_size_MHz": 39.9, "highest_NQR_line_MHz": 6.64}, "Sr2": {"Vzz_1e21_V_per_m2": -10.1, "asymmetry": 0.0, "isotope": "87Sr", "quadrupole_coupling_size_MHz": 74.6, "highest_NQR_line_MHz": 12.4}, "Ga": {"Vzz_1e21_V_per_m2": -10.8, "asymmetry": 0.0, "Vzz_axis": "along c (towards a neighbouring O)", "isotope": "69Ga", "quadrupole_coupling_size_MHz": 44.8, "highest_NQR_line_MHz": 22.4}, "Zr": {"Vzz_1e21_V_per_m2": -3.88, "asymmetry": 0.0, "isotope": "91Zr", "quadrupole_coupling_size_MHz": 16.5, "highest_NQR_line_MHz": 4.96}, "O1": {"Vzz_1e21_V_per_m2": 5.39, "asymmetry": 0.0, "isotope": "17O", "quadrupole_coupling_size_MHz": 3.34, "highest_NQR_line_MHz": 1.0}, "O2": {"Vzz_1e21_V_per_m2": 3.63, "asymmetry": 0.06, "isotope": "17O", "quadrupole_coupling_size_MHz": 2.25, "highest_NQR_line_MHz": 0.674}}}, "ground_state": {"method": "r²SCAN", "program": "dft", "energy_above_hull_meV_per_atom": 79, "magnetic_order": "none"}, "notes_on_the_results": {"notes": ["By Löwdin's projections, Ga's p orbital along the axis of Vzz holds 0.48 electrons, and the two across it 0.44 each on average. These counts move charge from anions to cations, so they compare only between sites with like neighbours, and to about 0.03 electron. In our tests an imbalance of under 0.2 electron followed the gradient poorly."]}, "run_times": {"this_property": ["r²SCAN single point with electric field gradients (14 atoms, 243 k-points): 14 s on 4 vCPUs (AMD EPYC).", "r²SCAN single point (14 atoms, 243 k-points): 14 s on 4 vCPUs (AMD EPYC).", "Together these used 1.9 vCPU-minutes."]}}